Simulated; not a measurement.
{"formula": "TlC3H2S", "space_group": "P-1", "property": "band gap", "method": {"name": "HSE06, without phonons or spin–orbit coupling, but for the values that name the coupling", "program": "dft", "known_error": "In our tests on 56 compounds of Tl, Pb or Bi, HSE06 without spin–orbit coupling missed the measured gap by 0.5 eV on average, and was usually too wide."}, "notes": ["HSE06's band edges were sought on its k-mesh, at points where the ground state's bands lie at or near their edges, and where its own levels pointed to a narrower gap. So a place that symmetry doesn't fix is usually taken from those bands, and is only rough.", "The change that spin–orbit coupling makes to the gap is from HSE06 made self-consistent with it.", "In our tests on 16 gaps under 4 eV, HSE06 with the coupling was 0.2 eV narrower than measured on average, and it can be 1 eV narrower in an ionic crystal.", "Coordinates of k are in the reciprocal axes of the conventional cell."], "values": {"band_gap_eV": 2.37, "gap_type": "indirect", "valence_top_at": "near k = (0.47, 0.18, −0.23)", "conduction_bottom_at": "near k = (0.01, 0.46, 0.33)", "least_direct_gap_eV": 2.41, "least_direct_gap_at": "zone-boundary point k = (0.5, −0.5, 0)", "band_gap_with_spin_orbit_eV": 2.11, "gap_type_with_spin_orbit": "indirect, but nearly direct", "least_direct_gap_with_spin_orbit_eV": 2.13}, "structure": {"cell": {"a": 6.598, "b": 6.981, "c": 9.55, "alpha": 71.03, "beta": 86.77, "gamma": 89.52}, "sites": [["Tl", "2i", 0.0426, 0.1181, 0.1377], ["Tl", "2i", 0.4995, 0.384, 0.8578], ["C", "2i", 0.0182, 0.5187, 0.3473], ["C", "2i", 0.1168, 0.3611, 0.6], ["C", "2i", 0.1346, 0.3789, 0.4507], ["C", "2i", 0.3637, 0.8625, 0.5953], ["C", "2i", 0.3782, 0.8824, 0.4457], ["C", "2i", 0.4849, 0.9793, 0.6534], ["H", "2i", 0.2092, 0.2514, 0.6768], ["H", "2i", 0.2567, 0.7531, 0.6684], ["H", "2i", 0.2825, 0.7879, 0.4059], ["H", "2i", 0.2396, 0.2819, 0.4147], ["S", "2i", 0.0407, 0.5401, 0.1577], ["S", "2i", 0.4614, 0.9589, 0.8425]], "relaxed_in": "r²SCAN", "starting_structure": "a measured one from the Crystallography Open Database"}, "ground_state": {"method": "r²SCAN", "program": "dft", "energy_above_hull_meV_per_atom": 143, "band_gap_eV": 1.94, "band_gap_with_spin_orbit_eV": 1.69, "magnetic_order": "none"}, "run_times": {"this_property": ["HSE06 single point with band energies, 2 runs (28 atoms): 24 s (12 k-points, bands at 3 k-points) and 38 s (24 k-points, bands at 7 k-points) on 16 vCPUs (AMD EPYC).", "HSE06+SOC single point with band energies (28 atoms, 12 k-points, bands at 3 k-points): 94 s on 32 vCPUs (AMD EPYC).", "Together these used 67 vCPU-minutes."]}}